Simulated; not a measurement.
{"formula": "ZnInPS", "space_group": "R3m", "property": "point defect", "of": {"defect": "S on P's site"}, "method": {"name": "r²SCAN supercell at one k-point, searched from several starting structures in PBEsol, corrected for its size, and set against HSE06's band edges", "program": "VASP 6.6.1, with our DFT code for the band edges and the permittivity, and pydefect 0.10.1 for the correction"}, "notes": ["Charges from +1 to −1 were calculated, in a supercell of 48 atoms whose images lie 10.6 Å apart. There, at one mean-value k-point, away from Γ, VASP relaxed nine defect structures with PBEsol, and then, with r²SCAN, the best at each charge that the defect held. A relaxation stops, often at its first step in the second functional, once it is predicted to gain under 4 meV more in the first or 8 meV in the second, and that gain is counted. One that runs out of steps may have up to 50 meV left. The size correction (after Kumagai and Oba) uses a static permittivity of 10.3 to 11.5 by axis.", "Only the nearest neighbours are listed, so longer bonds may be left out.", "The remaining notes are on the crystal's structure and ground state.", "The gap in r²SCAN is typically 20 to 30% too narrow, by our tests."], "caution": "Some of these results are doubtful; see the notes after them.", "values": {"host_band_gap_eV": 1.69, "stable_charges": [1, 0], "transition_levels": [{"charges": "+1/0", "above_valence_band_eV": 1.68, "below_conduction_band_eV": 0.02, "kind": "shallow donor"}], "formation_energy_with_fermi_level_at_valence_band_top_eV": {"+1": -0.91, "0": 0.76, "-1": 2.99}, "formation_energy_with_fermi_level_in_mid_gap_eV": -0.07, "growth_for_these_energies": {"favours_the_defect": "most", "chemical_potentials_from_elements_at_0_K_eV": {"S": -1.03, "P": -0.38}, "in_equilibrium_with": ["the phases into which the crystal would decompose, in its place", "solid InP from the Materials Project", "solid InS from the Materials Project"]}, "opposite_growth": {"chemical_potentials_from_elements_at_0_K_eV": {"S": -1.77, "P": -0.4}, "in_equilibrium_with": ["the phases into which the crystal would decompose, in its place", "solid ZnS from the Materials Project", "solid ZnP₂ from the Materials Project", "solid Zn₃P₂ from the Materials Project"], "adds_to_formation_energy_eV": 0.72}}, "structure": {"cell": {"a": 4.033, "c": 19.538}, "sites": [["Zn", "3a", 0, 0, 0], ["In", "3a", 0, 0, 0.4977], ["P", "3a", 0, 0, 0.1196], ["S", "3a", 0, 0, 0.6279]], "relaxed_in": "r²SCAN", "starting_structure": "a calculated one from the Alexandria database"}, "ground_state": {"method": "r²SCAN", "program": "our DFT code", "energy_above_hull_meV_per_atom": 67, "magnetic_order": "none"}, "notes_on_the_results": {"notes": ["Aligned by the mean electrostatic potential, HSE06's valence-band top lies 0.27 eV below r²SCAN's, and its conduction-band bottom 0.19 eV above r²SCAN's, whose gap is 1.23 eV with the supercell's settings. Unless it is said below, a deep level stays put while those edges move, so its depth changes by that edge's shift.", "The level (+1/0) is shallow: no deeper state of its electron was found by a search that began in PBEsol, and a hydrogen-like model with a calculated band mass of 0.17 free-electron masses binds it by roughly 0.018 eV. No negative state was found to be stable in the gap (though the crossing (+1/−1) lies only 0.26 eV inside the conduction band).", "At a charge of +1, it has 1 Zn at 2.41 Å and 3 In at 2.56 Å, where P had 1 Zn at 2.34 Å and 3 In at 2.49 Å.", "At a charge of −1 it or the atoms near it can rearrange, but the best such structure that was found misses being stable by 0.54 eV where it comes nearest: it has 1 Zn at 2.32 Å and 2 In at 2.51 Å, where P had 1 Zn at 2.34 Å and 3 In at 2.49 Å (of which 1 In is now 3.63 Å away), and one In atom has moved 1.3 Å away from the defect's site.", "These energies put the crystal 67 meV per atom above its competing phases of other formulas, so it is taken as level with them, which narrows the chemical potentials' range or fixes them.", "At a charge of −1 the extra electrons spread widely from each of the search's usual starting structures that settled in PBEsol, whose conduction band lies too low. So three distorted starting structures were relaxed again at a k-point where that band lies 0.49 eV higher. The lowest structure that kept those electrons localised was relaxed in r²SCAN at the usual k-point, and kept them there too.", "With the Fermi level less than 0.91 eV above the valence-band top its energy is below zero, so it would form until it had pushed the Fermi level back. No growth is in equilibrium with so unstable a crystal. Its own atoms' chemical potentials are on average 0.07 eV higher than those that are used, and one element's may be many times that, which would shift the formation energies, but not the levels."], "on_the_method": {"known_error": "This sort of defect wasn't checked systematically, but donors' levels deeper than 0.1 eV were 0.4 eV from measured ones on average, and anion vacancies' 0.6 eV; formation energies were 0.5 eV off for Schottky and Frenkel pairs, nearly all in halides, and a like calculation of neutral oxygen vacancies was 0.8 eV off."}}, "run_times": {"this_property": ["Our DFT code, r²SCAN single point (4 atoms, 108 k-points): 3 s on 4 vCPUs (AMD EPYC).", "Our DFT code, HSE06 single point (4 atoms, 196 k-points): 11 s on 16 vCPUs (AMD EPYC).", "Our DFT code, r²SCAN single point with band energies (4 atoms, 196 k-points, bands at 4 k-points): 3 s on 4 vCPUs (AMD EPYC).", "Our DFT code, r²SCAN DFPT Γ-point phonons, permittivity and Born charges with their ground state (4 atoms, 256 k-points, 864-point k-mesh for the density and further k-points of its own for the field's response): 21 s on 16 vCPUs (AMD EPYC).", "pydefect, finite-size charge corrections, 9 runs: 2 to 3 s each on 4 vCPUs (AMD EPYC), summing to 24 s.", "Its runs, timed or not, include those on the perfect crystal, and any on an element, but not those behind its hull of competing phases."]}}